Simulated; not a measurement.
{"defect": "La in place of Si", "stack": "amorphous HfO₂ and amorphous SiO₂ between TiN(001) electrodes with 1.7 more O per nm²", "series": ["La in place of the oxide's cation, in a stack of amorphous HfO₂ and amorphous SiO₂ between TiN(001) electrodes with 1.7 more O per nm², by its depth", "Impurities in place of the oxide's cation at interface 2, in a stack of amorphous HfO₂ and amorphous SiO₂ between TiN(001) electrodes with 1.7 more O per nm², by the element"], "model": "The clean cell has 311 atoms and an area of 116 Å², with sides of 10.8 and 10.8 Å. It repeats the electrode and the oxide with no vacuum, so it's a shorted capacitor with two interfaces, whose outer planes of metal are 23.0 Å apart. The amorphous HfO₂ lies at interface 1 and reaches 12.2 Å from it, and the amorphous SiO₂ at interface 2. The electrode is 5 atomic planes of rock-salt TiN(001). It has r²SCAN's lattice. The oxide has 2 O atoms beyond its formula for each interface. So thin a glass lies partly in layers along the electrodes. The clean stack has fields of its own, which a charged defect feels: its bands fall towards the boundary between the oxides from both sides, by about 1.2 eV through the SiO₂. The learned potential PET-MAD melted the oxide and cooled it over 19 ps to its bulk's density, with springs that kept the electrode whole, the silica fully bonded and the layers from mixing. r²SCAN took the lowest of 3 such stacks, tried 56 local disturbances on it (none of the last round lowered it by over 0.06 eV), and relaxed its atoms and period. It is one model, and a real interface has many structures. A barrier comes from a straight line through the oxide's inner potentials, extended towards the metal, though in a glass they can bend. ", "method": "Plane-wave PAW DFT, with waves that fade out about a cutoff of 510 eV and end at 561, a shifted 2×2×1 k-mesh and 0.2 eV of Gaussian smearing, extrapolated to none. The meta-GGA r²SCAN relaxed all the atoms. The screened hybrid HSE06, the meta-GGA LAK and the GGA PBEsol are single points on its structures. Each functional's last run had a search for lower electronic states, and a free spin unless a note says otherwise. A hybrid gives the oxide the widest gap of these, and is the least suited to the metal. The learned potential PET-MAD relaxed 11 starts at this site. r²SCAN relaxed 4 of the resulting forms. Before r²SCAN's lowest form was chosen, another learned potential relaxed 64 distortions of the best so far, and r²SCAN relaxed 2 of the new forms that it gave. The lattice is the clean stack's. Every formation energy includes r²SCAN's step to a 4×4×1 mesh, which is −0.00 eV. The oxide's band edges are its bulk's in the same functional, lined up by the potential at its inner atoms. A glass's lie in the tails of its bands. The cell is neutral, so any charge on the defect comes from the electrodes, whose Fermi level sets it. Every value is for this cell's 8.6 × 10¹³ defects per cm², with no correction to a lone defect. Inside the oxide that density favours smaller charges, lowers a positive defect's levels and raises a negative one's. No value has vibrations or temperature.", "known_errors": "Against 10 measured barriers for electrons, in stacks with stoichiometric interfaces, HSE06 was 1.34 eV off on average (42% of their size), mostly too low. That failed our check, as it did no better between like cases than predicting no change. Against 8 measured barriers for electrons, in stacks with oxidised interfaces, HSE06 was 0.80 eV off on average (25% of their size), mostly too low. That failed our check, as it did no better between like cases than predicting no change. A defect's shift of the barrier had the measured sign in 9 of 9 cases in HSE06, as a median over sites, though 7 of those medians were under 0.1 eV. No formation energy or size of a shift was checked. Where this model's barriers differ from a real gate's, a defect inside the oxide can take another charge there, and its energy differs by about its charge times that. In r²SCAN, doubling the cell's area (at one k-point) lowered the formation energies of charged defects inside the oxide by 0.07 to 0.21 eV in HfO₂ (four cases, averaging 3.5% of their mean size) and by 0.4 to 0.5 eV in SiO₂ (three, 23%). It moved two in amorphous Al₂O₃ by −0.1 and +0.7 eV, the second of which had rebuilt the small cell's glass, and two at an interface by up to 0.06 eV. A harder search, from other random starts, agreed within 0.02 eV in 22 of 23 sampled cases, and lowered one O vacancy in a glass by 1.4 eV (23%). Both used only PET-MAD. Further starts from another learned potential lowered 5 of 50 cases by over 0.1 eV, by a median of 0.4 eV (19%) and up to 4.8, and the method says whether this case had those. No search annealed, so a lower form can still be missed, above all in a glass.", "notes": ["In r²SCAN Si281 has left its site, 4.1 Å from the electrode's outer plane at interface 2, in the amorphous SiO₂, for a place 1.9 Å away and 2.9 Å from the electrode's outer plane at interface 2. So the values are of the defect together with that rearrangement."], "conventions": "A formation energy exchanges atoms with double hcp La and Si. A solid element has its r²SCAN structure and no spin, and a hybrid's energy for a metal is a doubtful zero. Edges and peaks count from the Fermi level, and the near atoms' places from the defect, with z rising through the oxide from interface 1 to 2. The barrier runs from the Fermi level to the oxide's conduction edge. The bands' shift fades towards a far electrode because the two are shorted. The barrier's shift follows that of the bands back to the nearer interface, and a positive one raises the electrode's effective work function. A peak is one in the density of Kohn–Sham states on the oxide's atoms near the defect, between −5 and +2.8 eV, and isn't a charge transition level. An orbital of both spins that lay wholly on those atoms would count as two states.", "the_site_in_the_clean_stack_in_r²SCAN": [{"atom": "Si251", "bonds_angstrom": ["O 1.59", "O 1.62", "O 1.65", "O 1.66"], "bader_charge": 3.33}], "formation_energy_eV": {"HSE06": -0.99, "LAK": -1.79, "r²SCAN": -1.29, "PBEsol": -0.91}, "electron_barrier_of_the_clean_interface_eV": {"HSE06": 3.0, "LAK": 2.54, "r²SCAN": 2.8, "PBEsol": 2.53}, "shift_of_that_barrier_eV": {"HSE06": 0.71, "LAK": 0.68, "r²SCAN": 0.68, "PBEsol": 0.63}, "agreement_of_the_functionals": {"formation_energy": "the same sign in all, with a spread of 0.88 eV, or 71% of its mean size", "shift_of_the_barrier": "the same sign in all, with a spread of 0.08 eV, or 12% of its mean size"}, "relaxed_structure": {"r²SCAN": {"bonds_angstrom": {"La312": {"O311": 2.16, "O303": 2.31, "O265": 2.35, "O236": 2.62, "O250": 2.68, "O292": 2.74}}, "new_bonds_between_host_atoms_angstrom": {"Ti15–O292": 1.96, "O278–Si281": 1.67}, "broken_bonds_angstrom": {"O265–Si281": 3.57}, "largest_move_of_a_host_atom_angstrom": {"within 5 Å": 2.13, "beyond": 0.65}, "near_atoms_angstrom": {"La312": [0.0, 0.0, 0.0], "O311": [1.24, 1.4, -1.07], "O303": [1.74, 0.37, 1.48], "O265": [0.23, -0.93, -2.14], "O236": [-0.74, 2.09, 1.4], "O250": [1.85, -1.93, -0.18], "O292": [0.09, -2.29, 1.52], "Si289": [2.73, 1.13, -1.54], "Si281": [1.05, -3.13, 0.55], "O287": [-2.77, 1.91, -0.26], "Si282": [-1.74, 2.96, 0.47], "N23": [-0.27, 0.05, 3.48], "O238": [3.47, -0.22, -0.96], "Ti24": [1.84, 0.47, 3.17], "O258": [-0.85, 3.51, -0.79], "Si253": [3.45, -1.54, -0.05], "Si293": [0.14, -1.84, -3.42]}}}, "other_minima_without_the_electronic_search": {"r²SCAN": [{"eV_higher": 0.98, "bonded_to": "five O"}, {"eV_higher": 1.35, "bonded_to": "five O"}]}, "electrons": {"HSE06": {"oxide_edges_nearest_the_defect_in_the_clean_stack_eV": {"valence": -4.69, "conduction": 2.78}, "those_edges_as_the_layer_of_defects_shifts_them_eV": {"valence": -4.41, "conduction": 3.06}, "peaks_that_it_adds_in_that_gap": [{"eV": -4.11, "state": "filled", "states_on_the_near_atoms": 2.8, "mostly_on": ["O311", "O265", "O292", "O236"]}, {"eV": -3.55, "state": "filled", "states_on_the_near_atoms": 4.0, "mostly_on": ["O265", "O311"]}], "bader_electrons_gained_by_the_electrode": -0.38, "bader_charges": {"La312": 2.27, "O311": -1.52, "O303": -1.1, "O265": -1.58, "O236": -1.53, "O250": -1.67, "O292": -1.54}, "their_changes_from_the_clean_stack": {"O311": 0.15, "O303": 0.4, "O265": 0.09, "O236": 0.15, "O250": 0.01, "O292": 0.13}, "spin_on_the_near_atoms_muB": 0.0, "shift_of_the_oxide's_bands_eV_by_distance_from_that_interface": {"5 Å": 0.31, "9 Å": 0.27, "13 Å": 0.16, "16 Å": 0.13, "18 Å": 0.08}}, "LAK": {"oxide_edges_nearest_the_defect_in_the_clean_stack_eV": {"valence": -3.89, "conduction": 2.33}, "those_edges_as_the_layer_of_defects_shifts_them_eV": {"valence": -3.62, "conduction": 2.6}, "peaks_that_it_adds_in_that_gap": [{"eV": -3.37, "state": "filled", "states_on_the_near_atoms": 2.8, "mostly_on": ["O311", "O265", "O292", "O236"]}, {"eV": -2.83, "state": "filled", "states_on_the_near_atoms": 4.1, "mostly_on": ["O265", "O311", "O303"]}], "bader_electrons_gained_by_the_electrode": -0.38, "bader_charges": {"La312": 2.24, "O311": -1.52, "O303": -1.09, "O265": -1.59, "O236": -1.53, "O250": -1.69, "O292": -1.55}, "their_changes_from_the_clean_stack": {"O311": 0.17, "O303": 0.41, "O265": 0.1, "O236": 0.16, "O250": 0.01, "O292": 0.14}, "spin_on_the_near_atoms_muB": 0.0, "shift_of_the_oxide's_bands_eV_by_distance_from_that_interface": {"5 Å": 0.3, "9 Å": 0.26, "13 Å": 0.15, "16 Å": 0.12, "18 Å": 0.08}}, "r²SCAN": {"oxide_edges_nearest_the_defect_in_the_clean_stack_eV": {"valence": -3.76, "conduction": 2.6}, "those_edges_as_the_layer_of_defects_shifts_them_eV": {"valence": -3.5, "conduction": 2.86}, "peaks_that_it_adds_in_that_gap": [{"eV": -3.24, "state": "filled", "states_on_the_near_atoms": 2.9, "mostly_on": ["O311", "O265", "O236", "O292"]}, {"eV": -2.7, "state": "filled", "states_on_the_near_atoms": 3.9, "mostly_on": ["O265", "O311", "O303"]}], "bader_electrons_gained_by_the_electrode": -0.37, "bader_charges": {"La312": 2.22, "O311": -1.51, "O303": -1.07, "O265": -1.57, "O236": -1.52, "O250": -1.67, "O292": -1.53}, "their_changes_from_the_clean_stack": {"O311": 0.17, "O303": 0.42, "O265": 0.11, "O236": 0.16, "O250": 0.01, "O292": 0.15}, "spin_on_the_near_atoms_muB": 0.0, "shift_of_the_oxide's_bands_eV_by_distance_from_that_interface": {"5 Å": 0.3, "9 Å": 0.25, "13 Å": 0.15, "16 Å": 0.12, "18 Å": 0.07}}, "PBEsol": {"oxide_edges_nearest_the_defect_in_the_clean_stack_eV": {"valence": -3.3, "conduction": 2.33}, "those_edges_as_the_layer_of_defects_shifts_them_eV": {"valence": -3.07, "conduction": 2.56}, "peaks_that_it_adds_in_that_gap": [{"eV": -2.88, "state": "filled", "states_on_the_near_atoms": 2.7, "mostly_on": ["O265", "O311", "O236", "O292"]}, {"eV": -2.35, "state": "filled", "states_on_the_near_atoms": 3.8, "mostly_on": ["O265", "O311"]}], "bader_electrons_gained_by_the_electrode": -0.34, "bader_charges": {"La312": 2.14, "O311": -1.46, "O303": -1.01, "O265": -1.52, "O236": -1.46, "O250": -1.63, "O292": -1.48}, "their_changes_from_the_clean_stack": {"O311": 0.18, "O303": 0.42, "O265": 0.12, "O236": 0.17, "O250": 0.01, "O292": 0.15}, "spin_on_the_near_atoms_muB": 0.0, "shift_of_the_oxide's_bands_eV_by_distance_from_that_interface": {"5 Å": 0.28, "9 Å": 0.23, "13 Å": 0.13, "16 Å": 0.11, "18 Å": 0.07}}}, "run_times": ["search of the defect's forms with the learned potential PET-MAD (311 atoms): 218 s on 16 vCPUs (Intel Xeon).", "relaxation with r²SCAN, 8 runs (311 atoms): 142 to 3,319 s each on 16 vCPUs (AMD EPYC, Intel Xeon, Intel Xeon 6975P-C).", "single point with r²SCAN, 4 runs (311 atoms): 472 to 1,282 s each on 32 vCPUs (AMD EPYC, AMD EPYC 9755).", "relaxations with a learned potential, and not DFT (311 atoms): 15 s on one shared H100.", "single point with HSE06, 2 runs (311 atoms): 339 to 462 s each on one H100.", "run in the DFT code that needed a larger machine (311 atoms): 1,216 s on 60 vCPUs (AMD EPYC).", "single point with LAK, 2 runs (311 atoms): 738 to 2,559 s each on 32 vCPUs (AMD EPYC, AMD EPYC 9755).", "single point with PBEsol, 2 runs (311 atoms): 500 to 1,767 s each on 32 vCPUs (AMD EPYC, AMD EPYC 9755)."]}